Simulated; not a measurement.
{"formula": "K3CdBr5", "space_group": "I4/mcm", "property": "effective masses", "method": {"name": "r²SCAN+rVV10 without spin–orbit coupling or phonons, as the bare bands' conductivity masses, averaged over each edge's carriers at 300 K", "program": "The DFT code and BoltzTraP2 26.3.1", "known_error": "We have no test on bands as narrow as its holes', whose masses depend strongly on the functional, and whose real carriers often hop as small polarons, while in our tests the electrons' masses of 12 semiconductors were 8% off HSE06's."}, "notes": ["A carrier's mass is the harmonic mean over directions.", "The distance to the next band is the least at one k-point, among the states within 0.1 eV of the edge.", "A density-of-states mass gives the effective density of states at 300 K, and can lie under the conductivity mass where a band isn't parabolic.", "Coordinates of k are in the reciprocal axes of the conventional cell.", "The remaining notes are on the crystal's structure and ground state.", "The gap of a halide in r²SCAN+rVV10 is typically 25 to 35% too narrow, by our tests."], "structure": {"cell": {"a": 8.643, "c": 15.572}, "sites": [["K", "4a", 0, 0, 0.25], ["K", "8h", 0.1519, 0.6519, 0], ["Cd", "4b", 0, 0.5, 0.25], ["Br", "4c", 0, 0, 0], ["Br", "16l", 0.1631, 0.6631, 0.3552]], "relaxed_in": "r²SCAN+rVV10", "starting_structure": "a calculated one from the Alexandria database"}, "values": {"electron_mass_mₑ": 0.47, "electron_masses_by_direction_mₑ": {"in the ab plane": 0.49, "along c": 0.44}, "electron_density_of_states_mass_mₑ": 0.46, "effective_density_of_conduction_states_at_300_K_per_cm3": 7.7e+18, "conduction_bottom_at": "Γ", "distance_to_the_next_conduction_band_eV": 1.07, "hole_mass_mₑ": 3.8, "hole_masses_by_direction_mₑ": {"in the ab plane": 3.1, "along c": 6.6}, "hole_density_of_states_mass_mₑ": 3.0, "effective_density_of_valence_states_at_300_K_per_cm3": 1.3e+20, "valence_top_at": "zone-boundary point k = (0, 0, 1)", "distance_to_the_next_valence_band_eV": 0.14}, "ground_state": {"method": "r²SCAN+rVV10", "program": "dft", "energy_above_hull_meV_per_atom": 47, "magnetic_order": "none"}, "run_times": {"this_property": ["r²SCAN+rVV10 single point with band energies, 5 runs (18 atoms, 16 k-points): from 5 s (bands at 18 k-points) to 44 s (bands at 320 k-points) on 16 vCPUs (Intel Xeon), summing to 1.9 min.", "BoltzTraP2, band interpolation and Boltzmann transport (18 atoms, 7 bands, 180 irreducible k-points): 3 s on 4 vCPUs (AMD EPYC).", "Together these used 31 vCPU-minutes."]}}